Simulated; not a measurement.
{"formula": "PbGaPuO5", "space_group": "C2/c", "property": "electric field gradients and quadrupole couplings", "method": {"name": "r²SCAN+U (U = 1 eV on Pu)", "program": "dft", "known_error": "In our tests on 74 crystals, none a known magnet or with a U, 83 quadrupole couplings lay typically 10% from the measured ones, but small ones can be far off, and in four salts with nearly degenerate d orbitals Fe's Mössbauer splittings were mostly 1.6 to 3 times too large."}, "notes": ["The gradients are for atoms at rest. Vzz is the tensor's principal value of largest size. A coupling is the size of eQVzz/h, for the isotope's tabulated quadrupole moment Q (Stone, IAEA, INDC(NDS)-0833, 2021). A site's number counts its element's sites in the structure's order.", "Spin–orbit coupling is left out, which can move the gradients at and beside Pb and Pu. In our tests it moved some heavy elements' by next to nothing, and Bi's in Bi₂Se₃ by over half.", "We haven't compared a gradient at Pb with measurement, so the known error doesn't cover it.", "The gradients are those of the magnetic state, whose order, uneven filling of the orbitals or slight distortion can give a site a gradient or an asymmetry that the structure's symmetry forbids. Where it makes a site's atoms differ, the largest is given. An NQR line leaves out the hyperfine field of that order, which would split it.", "The remaining notes are on the crystal's structure and ground state.", "r²SCAN+U can choose the wrong magnetic order, or give one to a crystal that really has none."], "caution": "The crystal's structure or ground state is in some doubt; see the notes after the results.", "structure": {"cell": {"a": 7.095, "b": 9.642, "c": 7.83, "beta": 113.88}, "sites": [["Pb", "4e", 0, 0.3326, 0.25], ["Ga", "4e", 0, 0.6845, 0.25], ["Pu", "4a", 0, 0, 0], ["O", "4e", 0, 0.0804, 0.25], ["O", "8f", 0.1061, 0.2059, 0.6159], ["O", "8f", 0.1891, 0.4374, 0.9145]], "relaxed_in": "r²SCAN+U (U = 1 eV on Pu)", "starting_structure": "a calculated one from the Alexandria database"}, "values": {"sites": {"Pb": {"Vzz_1e21_V_per_m2": 29.2, "asymmetry": 0.32}, "Ga": {"Vzz_1e21_V_per_m2": 2.54, "asymmetry": 0.42, "Vzz_axis": "at 44° to its shortest bond (to O)", "isotope": "69Ga", "quadrupole_coupling_size_MHz": 10.5, "highest_NQR_line_MHz": 5.4}, "Pu": {"Vzz_1e21_V_per_m2": null}, "O1": {"Vzz_1e21_V_per_m2": -4.67, "asymmetry": 0.37, "isotope": "17O", "quadrupole_coupling_size_MHz": 2.89, "highest_NQR_line_MHz": 0.845}, "O2": {"Vzz_1e21_V_per_m2": 4.61, "asymmetry": 0.25, "isotope": "17O", "quadrupole_coupling_size_MHz": 2.85, "highest_NQR_line_MHz": 0.845}, "O3": {"Vzz_1e21_V_per_m2": 5.56, "asymmetry": 0.37, "isotope": "17O", "quadrupole_coupling_size_MHz": 3.44, "highest_NQR_line_MHz": 1.01}}}, "ground_state": {"method": "r²SCAN+U", "program": "dft", "energy_above_hull_meV_per_atom": 117, "magnetic_order": "ferromagnetic"}, "notes_on_the_results": {"notes": ["In 10²¹ V/m², Vzz comes out as +14.5 (asymmetry 0.73) at Pu. That isn't given as a value, since the f shell may be partly filled, and this calculation can't be relied on for which of its orbitals are filled.", "By Löwdin's projections, Ga's p orbital along the axis of Vzz holds 0.41 electrons, and the two across it 0.44 each on average. These counts move charge from anions to cations, so they compare only between sites with like neighbours, and to about 0.03 electron. In our tests an imbalance of under 0.2 electron followed the gradient poorly.", "The remaining notes are on the crystal's structure and ground state.", "The ground state's moments on plutonium are the spins alone, without the orbital moments that spin–orbit coupling brings. The real moments on plutonium, and their order, may be quite different, or they may vanish.", "The electrons with a U may settle in several states, and this is the lowest that a search found in this cell."]}, "run_times": {"this_property": ["r²SCAN+U single point with electric field gradients (16 atoms, 240 k-points, spin-polarised): 91 s on 16 vCPUs (Intel Xeon).", "r²SCAN+U single point (16 atoms, 240 k-points, spin-polarised): 1.7 min on 16 vCPUs (Intel Xeon).", "Together these used 51 vCPU-minutes."]}}